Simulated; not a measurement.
{"formula": "GaAs", "space_group": "F-43m", "property": "the optical frequencies, with the atoms that move in each", "method": {"name": "lattice dynamics at Γ, starting from the crystal as relaxed in OFR2", "program": "VASP 6.6.1", "run_in": "OFR2", "as_run": ["VASP calculated the vibrations at Γ from displacements in OFR2, for the relaxed crystal."], "in_general": "The harmonic frequencies at the zone centre of the primitive cell are calculated in the ground state's own method and magnetic order, for a metal or an insulator. They leave out the longitudinal shift, anharmonicity and the rest of the zone, so they can't show that a crystal is stable. Against 15 or more crystals' measurements, r²SCAN's and HSE06's highest frequency was typically 2 or 3% off, more if soft. Our DFT code gives the force constants, or VASP the forces on displaced atoms, from which our own scripts take them. The scripts impose the crystal's symmetry and the acoustic sum rule, and find the modes."}, "notes": ["VASP calculated the vibrations at Γ from displacements in OFR2, for the relaxed crystal."], "structure": {"cell": {"a": 5.647}, "sites": [["Ga", "4a", 0, 0, 0], ["As", "4c", 0.25, 0.25, 0.25]], "relaxed_in": "OFR2", "starting_structure": "a measured one from the Crystallography Open Database"}, "values": {"lowest_optical_vibration_at_Γ_in_cm⁻¹": 266, "highest_vibration_at_Γ_without_the_longitudinal_shift_in_cm⁻¹": 266}, "notes_on_the_results": {"notes": ["Optical vibrations at Γ in cm⁻¹: 266 (×3). Its kinetic energy is 52% Ga and 48% As. In a polar crystal these are the transverse frequencies.", "Each element's frequency in cm⁻¹, if one of its atoms moved in every primitive cell, all in step, with the other atoms held, as a root mean square over sites and directions: Ga 191 and As 185. That leaves out the forces between an atom and its own copies, the nearest 4.0 Å away, so an atom that moved alone could be far faster. The root mean square of all the frequencies at Γ, with the three acoustic ones as zero, is 188 cm⁻¹."]}, "run_times": {"this_calculation": ["VASP, OFR2 forces in one displaced cell for Γ phonons, 4 runs (2 atoms, 1,024 k-points): 31 to 50 s each on 16 vCPUs (AMD EPYC), summing to 2.6 min."]}}